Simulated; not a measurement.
{"formula": "Zr5Fe2", "space_group": "C2/c", "property": "magnetic moments under pressure", "method": {"name": "r²SCAN, from cells of slightly less and more volume with the shape and atoms relaxed, at 0 K", "program": "dft", "known_error": "In our tests of r²SCAN on three strongly magnetic metals, the net moment's fall with pressure was within 12% of the measured one in two of them, but three times too small in YFe₂, and in 29 crystals whose d ln m/d ln V was 1 or more, another meta-GGA found no magnetic order in half, and typically differed by a factor of two in the rest."}, "notes": ["The remaining notes are on the crystal's structure and ground state.", "r²SCAN puts the magnetic metals Cr, Fe and Co too low in energy beside many of their compounds, so one that has been made can seem unstable, most of all where that element is among its competing phases."], "caution": "The crystal's structure or ground state is in some doubt; see the notes after the results.", "structure": {"cell": {"a": 14.936, "b": 5.905, "c": 6.321, "beta": 95.29}, "sites": [["Zr", "4e", 0, 0.0713, 0.25], ["Zr", "8f", 0.0931, 0.3854, 0.9162], ["Zr", "8f", 0.2193, 0.0674, 0.316], ["Fe", "8f", 0.1117, 0.2099, 0.5691]], "relaxed_in": "r²SCAN", "starting_structure": "a calculated one from the Alexandria database"}, "values": {"log_moment_slope_with_log_volume": 14.4, "hydrostatic_bulk_modulus_GPa": 94.2}, "ground_state": {"method": "r²SCAN", "program": "dft", "energy_above_hull_meV_per_atom": 136, "magnetic_order": "antiferromagnetic"}, "notes_on_the_results": {"notes": ["With 2% less and more volume (steps of 0.02 in ln V), and the shape and atoms relaxed, in the same magnetic order, the pressure changes by +1.95 and −1.82 GPa, which is a bulk modulus of 94.2 GPa. Each 1% of volume changes a by 0.32%, b by 0.36% and c by 0.32%, and the angles too.", "The integral of the spin density's size, which is 0.42 μB per atom, changes by −33.22% when squeezed and by +24.23% when stretched, so d ln m/d ln V is 14.36.", "The remaining notes are on the crystal's structure and ground state.", "DFT often gives a metal weak moments that the real one lacks, so this one's may not be real."]}, "run_times": {"this_property": ["r²SCAN relaxation in a fixed cell, 8 runs (14 atoms, 360 k-points, spin-polarised): from 1.9 min (3 steps) to 7.0 min (5 steps) on 16 vCPUs, summing to 39 min."]}}